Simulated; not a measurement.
{"formula": "FeGa3", "space_group": "P4_2/mnm", "property": "sound speeds, the Debye temperature, and rough estimates of the thermal conductivity", "method": {"name": "Christoffel's equation for sound, starting from the crystal as relaxed in vdW-DF-cx", "program": "VASP 6.6.1", "run_in": "vdW-DF-cx", "by_quantity": ["Debye temperature, longitudinal speed of sound, transverse speed of sound: vdW-DF-cx, from the elastic constants"], "in_general": "The elastic constants, from strained cells in the ground state's own method, give the speeds and the Debye temperature. Cahill's model gives the conductivity of a glass, and Slack's formula a rough one for the crystal, with no scattering calculated and the anharmonicity guessed from Poisson's ratio. In our test on 51 measured crystals, with r²SCAN's elastic constants, Slack's was typically off by a factor of 2.6, either way. The ground state's own program gives the stresses. Our own scripts fit the elastic constants to them, and apply the published formulas."}, "structure": {"cell": {"a": 6.198, "c": 6.485}, "sites": [["Fe", "4f", 0.1559, 0.1559, 0], ["Ga", "4c", 0, 0.5, 0], ["Ga", "8j", 0.3444, 0.3444, 0.2623]], "relaxed_in": "vdW-DF-cx", "starting_structure": "a measured one from the Crystallography Open Database"}, "values": {"longitudinal_sound_speed_of_a_polycrystal_in_km/s": 5.46, "shear_sound_speed_of_a_polycrystal_in_km/s": 3.19, "Debye_mean_of_the_sound_speeds_in_km/s": 3.52, "highest_sound_speed_in_any_direction_in_km/s": 5.73, "lowest_sound_speed_in_any_direction_in_km/s": 2.65, "acoustic_impedance_of_a_polycrystal_in_MRayl": 38.6, "Debye_temperature_from_the_elastic_constants_in_K": 420, "least_lattice_thermal_conductivity_at_300_K_by_Cahill's_model_in_W/(m_K)": 0.94, "lattice_thermal_conductivity_at_300_K_by_Slack's_formula_in_W/(m_K)": 9.8}, "notes_on_the_results": {"notes": ["Sound, from the elastic constants by VASP's vdW-DF-cx: in a polycrystal 5.46 km/s lengthwise and 3.19 in shear, from a bulk modulus of 115 GPa, a shear modulus of 72.0 GPa and a density of 7.07 g/cm³. Its acoustic impedance is 38.6 MRayl.", "The three waves' speeds in km/s are 5.44, 3.50 and 3.48 along a; 4.69, 3.50 and 3.50 along c. Over all directions they range from 2.65 to 5.73.", "Debye temperature: 420 K, from a mean speed of 3.52 km/s, which is over the single crystal's directions and weights the slowest waves most.", "Cahill's model gives 0.94 W/(m K) at 300 K for the conductivity that its lattice would have as a glass, which is roughly the least that it could have.", "Slack's formula gives 9.8 W/(m K) at 300 K, for 16 atoms in the primitive cell and a Grüneisen parameter of 1.45, which is only guessed from Poisson's ratio, 0.24. No scattering of phonons was calculated."]}, "run_times": {"this_calculation": ["The learned potential PET-OMat, finite-difference Hessian to precondition DFT's relaxation, 4 runs (16 atoms): 10 to 11 s each on 4 vCPUs (AMD EPYC), summing to 42 s.", "VASP, vdW-DF-cx relaxation in a fixed cell for the elastic constants, 4 runs (16 atoms, 900 k-points): from 21 min (3 steps) to 33 min (2 steps) on 32 vCPUs, summing to 1.7 h.", "Together these used 54 vCPU-hours."]}}